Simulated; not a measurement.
{"formula": "Zn2InAsO6", "space_group": "C2/c", "property": "Seebeck coefficient against doping and temperature", "of": {"carriers": "electrons"}, "method": {"name": "Boltzmann equation at a constant relaxation time, on r²SCAN's bands with spin–orbit coupling", "program": "The DFT code and BoltzTraP2 26.3.1", "known_error": "In our only tests with gaps over 1 eV in r²SCAN, on three oxides and TiCoSb, whose gaps reach 2.2 eV, it fell short of all 14 measured coefficients, typically by a third."}, "notes": ["BoltzTraP2 interpolated the bands from 165 k-points that symmetry leaves distinct, and misses further points near the edges by about 4 meV.", "Each mass is that of one parabolic band with as many electrons and the same conductivity or Seebeck coefficient.", "The values without an axis are for grains of all orientations side by side. In so low a symmetry the axes are the conductivity's principal ones, which are found anew at each doping and temperature.", "While one sign of carrier conducts, the coefficient depends on how the relaxation time changes with energy, and not on its length. The second set of values has scattering in proportion to the density of states, which in doped crystals missed measurements by more, nearly always falling short, and sometimes had the wrong sign.", "The highest power factor is sought among the dopings of 10¹⁷ to 10²¹ per cm³ that give the coefficient the carriers' own sign, and leave the Fermi level within 0.5 eV of the gap.", "Doping only moves the Fermi level in the static crystal's bands, which is crude at 10²¹ per cm³. Phonon drag and polarons are left out, and whether the crystal can be so doped or so heated isn't calculated.", "The remaining notes are on the crystal's structure and ground state.", "The gap of an oxide of Zn, Cd, In or tetravalent Sn in r²SCAN is often half the real one."], "caution": "Some of these results are doubtful; see the notes after them.", "values": {"net_doping_per_cm3": [1e+18, 1e+19, 1e+20, 1e+21], "seebeck_coefficient_microvolt_per_K": {"300 K": [-310, -134, -36, null], "600 K": [-401, -211, -70, null], "900 K": [-455, -262, -101, null]}, "seebeck_coefficient_with_scattering_by_density_of_states_microvolt_per_K": {"300 K": [-261, -96, -18, null], "600 K": [-349, -164, -38, null], "900 K": [-401, -210, -59, null]}, "seebeck_coefficient_by_axis_microvolt_per_K": {"best conducting": {"300 K": [-310, -134, -36, null], "600 K": [-401, -211, -70, null], "900 K": [-456, -262, -101, null]}, "second": {"300 K": [-311, -134, -36, null], "600 K": [-401, -211, -70, null], "900 K": [-456, -262, -102, null]}, "third": {"300 K": [-310, -133, -35, null], "600 K": [-400, -210, -69, null], "900 K": [-455, -261, -100, null]}}, "conductivity_over_relaxation_time_1e18_per_ohm_m_s": {"300 K": [0.11, 1.1, 9.7, null], "600 K": [0.11, 1.1, 9.5, null], "900 K": [0.1, 1.0, 9.3, null]}, "conductivity_over_relaxation_time_by_axis_1e18_per_ohm_m_s": {"best conducting": {"300 K": [0.12, 1.2, 10, null], "600 K": [0.11, 1.1, 9.9, null], "900 K": [0.11, 1.1, 9.6, null]}, "second": {"300 K": [0.12, 1.1, 9.9, null], "600 K": [0.11, 1.1, 9.8, null], "900 K": [0.11, 1.1, 9.6, null]}, "third": {"300 K": [0.11, 1.1, 9.1, null], "600 K": [0.1, 1.0, 9.0, null], "900 K": [0.099, 0.98, 8.8, null]}}, "fermi_level_above_the_conduction_band_bottom_eV": {"300 K": [-0.02, 0.06, 0.3, null], "600 K": [-0.11, 0.03, 0.29, null], "900 K": [-0.22, -0.02, 0.27, null]}, "conductivity_mass_in_electron_masses": {"300 K": [0.25, 0.25, 0.29, null], "600 K": [0.26, 0.26, 0.3, null], "900 K": [0.27, 0.27, 0.3, null]}, "seebeck_mass_in_electron_masses": {"300 K": [0.24, 0.24, 0.26, null], "600 K": [0.24, 0.24, 0.26, null], "900 K": [0.25, 0.25, 0.26, null]}, "highest_power_factor_over_relaxation_time_1e10_W_per_m_K2_s": {"300 K": 2.0, "600 K": 5.5, "900 K": 9.9}, "doping_at_that_power_factor_per_cm3": {"300 K": 1e+19, "600 K": 3e+19, "900 K": 6e+19}, "seebeck_coefficient_at_that_power_factor_microvolt_per_K": {"300 K": -134, "600 K": -134, "900 K": -134}, "gap_of_these_bands_eV": 2.04}, "structure": {"cell": {"a": 9.449, "b": 9.029, "c": 5.34, "beta": 97.03}, "sites": [["Zn", "8f", 0.1768, 0.0937, 0.2956], ["In", "4e", 0, 0.4096, 0.25], ["As", "4e", 0, 0.7735, 0.25], ["O", "8f", 0.1026, 0.2453, 0.0578], ["O", "8f", 0.1126, 0.3956, 0.6337], ["O", "8f", 0.1236, 0.0983, 0.6407]], "relaxed_in": "r²SCAN", "starting_structure": "a calculated one from the Alexandria database"}, "ground_state": {"method": "r²SCAN", "program": "dft", "energy_above_hull_meV_per_atom": 50, "magnetic_order": "none"}, "notes_on_the_results": {"notes": ["The bands have a gap of 2.04 eV, against a gap of 2.04 eV without spin–orbit coupling.", "Within 0.3 eV of their bottom, the conduction bands have minima at Γ (one valley).", "A null Seebeck coefficient at one doping is where the Fermi level would lie over 0.5 eV beyond the gap, which wasn't calculated."]}, "run_times": {"this_property": ["r²SCAN+SOC single point with band energies, 3 runs (20 atoms, 48 k-points): from 17 s (bands at 46 k-points) to 50 s (bands at 104 k-points) on 16 vCPUs (Intel Xeon), summing to 1.9 min.", "BoltzTraP2, band interpolation and Boltzmann transport (20 atoms, 14 bands, 165 irreducible k-points): 6 s on 4 vCPUs (AMD EPYC).", "BoltzTraP2, band interpolation and search for valleys (20 atoms, 14 bands, 165 irreducible k-points): 4 s on 4 vCPUs (AMD EPYC).", "Together these used 31 vCPU-minutes."]}}